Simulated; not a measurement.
{"material": "amorphous P₀.₆Hf₀.₄O₁.₉₇N₀.₂₂ on 4H-SiC", "family": "amorphous insulators on GaN and silicon carbide", "design": {"channel": "4H-SiC", "host": "P", "guest": "Hf", "share": 0.4, "nitrogen": 0.1}, "what": "one periodic stack of amorphous P₀.₆Hf₀.₄O₁.₉₇N₀.₂₂ and 4H-SiC(0001), with two interfaces", "formula": "Hf12C120H24N8O69P18Si120", "method": "Quenched from the melt with the learned potential PET-MAD, and partly relaxed in r²SCAN with the channel's inner planes held. The barriers use this stack's line-up, HSE06 edges for the channel, and dielectric-dependent PBE0 edges for the vibrating glass. The channel is two mirrored halves, whose backs are capped with hydrogen and face each other across a gap.", "check_against_measurements": {"summary": "Barriers for holes were compared with 18 photoemission values from three groups, mostly of simple oxides on GaN. A change of insulator within one group's values was 0.63 eV off, against 1.03 eV for predicting no change, but among the metal oxides alone it was hardly better than predicting no change. Barriers for electrons failed the same check (1.6 eV off, no better than no change), and oxynitrides, the interface's own dipole and the other properties are unchecked.", "properties": {"barrier for holes": {"bar": "missed, with an error in a change of 0.63 eV, where 0.5 was allowed and predicting no change gives 1.03", "least_change_taken_as_resolved": "0.65 eV"}}, "failed": {"barrier for electrons": "an error in a change of 1.63 eV, against a bar of 0.50 and 1.60 for predicting no change"}}, "known_limit": "Against 12 measured cases on GaN and SiC, ten of this method's conduction edges were within about 0.8 eV, as often high as low. MgO's was about 3 eV too low, and that of an oxide of Al and Ti 1.5 eV too high. So a change in the barrier for electrons between insulators was no better than predicting none.", "caveats": ["By our own rule, a cell is partly crystallised if its cations' strongest Bragg peak is over half a perfect crystal's. Glassy ones have 0.15 to 0.4 of it, and some lie between.", "The hybrid's gaps of these glasses can miss those of real films by about 2 eV either way. Silica's is 9.9 eV against a measured 8.9 (Afanas'ev and Stesmans, 2000), and MgO's barriers on GaN are 2.3 eV for holes and 0.1 for electrons, against a measured 1.2 and 2.8 (Supardan and colleagues, 2019)."], "quench_ps": 13.8, "partly_crystallised": false, "strongest_bragg_peak_of_the_cations": 0.228, "barriers_ev": {"electrons": 3.627, "holes": 0.886}, "r2scan_gap_at_one_k_point_ev": 1.849, "largest_force_left_ev_angstrom": 0.152, "structure_from_learned_potential": {"lattice_angstrom": [[9.228, 5.328, 0.0], [-9.228, 5.328, 0.0], [0.0, 0.0, 44.581]], "sites_fractional": [["Si", 0.9953, 0.4994, 0.6139], ["Si", 0.1629, 0.8328, 0.6149], ["Si", 0.9928, 0.0017, 0.6123], ["Si", 0.1628, 0.3376, 0.612], ["Si", 0.3372, 0.6655, 0.6163], ["Si", 0.3353, 0.1688, 0.6164], ["Si", 0.4968, 0.4995, 0.6149], ["Si", 0.6661, 0.8373, 0.6123], ["Si", 0.4988, 0.0008, 0.6176], ["Si", 0.6678, 0.3393, 0.6189], ["Si", 0.8358, 0.6722, 0.6145], ["Si", 0.835, 0.1683, 0.6125], ["C", 0.1685, 0.6672, 0.6023], ["C", 0.3321, 0.9999, 0.6023], ["C", 0.1659, 0.1684, 0.602], ["C", 0.3332, 0.5014, 0.6001], ["C", 0.4965, 0.8349, 0.6011], ["C", 0.5005, 0.3349, 0.6018], ["C", 0.6659, 0.6672, 0.6015], ["C", 0.8311, 0.0023, 0.5979], ["C", 0.6655, 0.1688, 0.6029], ["C", 0.8303, 0.5032, 0.6009], ["C", 0.0, 0.8374, 0.6002], ["C", 0.997, 0.3349, 0.5986], ["Si", 0.1677, 0.667, 0.5588], ["Si", 0.3335, 0.9999, 0.559], ["Si", 0.1671, 0.167, 0.5584], ["Si", 0.3336, 0.5008, 0.5578], ["Si", 0.4986, 0.8339, 0.5585], ["Si", 0.5006, 0.3337, 0.559], ["Si", 0.6665, 0.6659, 0.5584], ["Si", 0.8328, 0.0005, 0.5567], ["Si", 0.6659, 0.1671, 0.5591], ["Si", 0.8318, 0.5001, 0.5586], ["Si", 0.0001, 0.8338, 0.5578], ["Si", 0.9991, 0.3336, 0.5571], ["C", 0.1667, 0.5, 0.5442], ["C", 0.3333, 0.8333, 0.5442], ["C", 0.1667, 1.0, 0.5442], ["C", 0.3333, 0.3333, 0.5442], ["C", 0.5, 0.6667, 0.5442], ["C", 0.5, 0.1667, 0.5442], ["C", 0.6667, 0.5, 0.5442], ["C", 0.8333, 0.8333, 0.5442], ["C", 0.6667, 1.0, 0.5442], ["C", 0.8333, 0.3333, 0.5442], ["C", 0.0, 0.6667, 0.5442], ["C", 0.0, 0.1667, 0.5442], ["Si", 0.1667, 0.5, 0.5017], ["Si", 0.3333, 0.8333, 0.5017], ["Si", 0.1667, 1.0, 0.5017], ["Si", 0.3333, 0.3333, 0.5017], ["Si", 0.5, 0.6667, 0.5017], ["Si", 0.5, 0.1667, 0.5017], ["Si", 0.6667, 0.5, 0.5017], ["Si", 0.8333, 0.8333, 0.5017], ["Si", 0.6667, 1.0, 0.5017], ["Si", 0.8333, 0.3333, 0.5017], ["Si", 0.0, 0.6667, 0.5017], ["Si", 0.0, 0.1667, 0.5017], ["C", 0.1667, 0.6667, 0.4876], ["C", 0.3333, 0.0, 0.4876], ["C", 0.1667, 0.1667, 0.4876], ["C", 0.3333, 0.5, 0.4876], ["C", 0.5, 0.8333, 0.4876], ["C", 0.5, 0.3333, 0.4876], ["C", 0.6667, 0.6667, 0.4876], ["C", 0.8333, 0.0, 0.4876], ["C", 0.6667, 0.1667, 0.4876], ["C", 0.8333, 0.5, 0.4876], ["C", 0.0, 0.8333, 0.4876], ["C", 0.0, 0.3333, 0.4876], ["Si", 0.1667, 0.6667, 0.4453], ["Si", 0.3333, 0.0, 0.4453], ["Si", 0.1667, 0.1667, 0.4453], ["Si", 0.3333, 0.5, 0.4453], ["Si", 0.5, 0.8333, 0.4453], ["Si", 0.5, 0.3333, 0.4453], ["Si", 0.6667, 0.6667, 0.4453], ["Si", 0.8333, 0.0, 0.4453], ["Si", 0.6667, 0.1667, 0.4453], ["Si", 0.8333, 0.5, 0.4453], ["Si", 0.0, 0.8333, 0.4453], ["Si", 0.0, 0.3333, 0.4453], ["C", 1.0, 0.5, 0.4313], ["C", 0.1667, 0.8333, 0.4313], ["C", 0.0, 0.0, 0.4313], ["C", 0.1667, 0.3333, 0.4313], ["C", 0.3333, 0.6667, 0.4313], ["C", 0.3333, 0.1667, 0.4313], ["C", 0.5, 0.5, 0.4313], ["C", 0.6667, 0.8333, 0.4313], ["C", 0.5, 1.0, 0.4313], ["C", 0.6667, 0.3333, 0.4313], ["C", 0.8333, 0.6667, 0.4313], ["C", 0.8333, 0.1667, 0.4313], ["Si", 1.0, 0.5, 0.3888], ["Si", 0.1667, 0.8333, 0.3888], ["Si", 0.0, 0.0, 0.3888], ["Si", 0.1667, 0.3333, 0.3888], ["Si", 0.3333, 0.6667, 0.3888], ["Si", 0.3333, 0.1667, 0.3888], ["Si", 0.5, 0.5, 0.3888], ["Si", 0.6667, 0.8333, 0.3888], ["Si", 0.5, 1.0, 0.3888], ["Si", 0.6667, 0.3333, 0.3888], ["Si", 0.8333, 0.6667, 0.3888], ["Si", 0.8333, 0.1667, 0.3888], ["C", 0.1667, 0.6667, 0.3746], ["C", 0.3333, 0.0, 0.3746], ["C", 0.1667, 0.1667, 0.3746], ["C", 0.3333, 0.5, 0.3746], ["C", 0.5, 0.8333, 0.3746], ["C", 0.5, 0.3333, 0.3746], ["C", 0.6667, 0.6667, 0.3746], ["C", 0.8333, 0.0, 0.3746], ["C", 0.6667, 0.1667, 0.3746], ["C", 0.8333, 0.5, 0.3746], ["C", 0.0, 0.8333, 0.3746], ["C", 0.0, 0.3333, 0.3746], ["H", 0.1667, 0.6667, 0.3506], ["H", 0.3333, 0.0, 0.3506], ["H", 0.1667, 0.1667, 0.3506], ["H", 0.3333, 0.5, 0.3506], ["H", 0.5, 0.8333, 0.3506], ["H", 0.5, 0.3333, 0.3506], ["H", 0.6667, 0.6667, 0.3506], ["H", 0.8333, 0.0, 0.3506], ["H", 0.6667, 0.1667, 0.3506], ["H", 0.8333, 0.5, 0.3506], ["H", 0.0, 0.8333, 0.3506], ["H", 0.0, 0.3333, 0.3506], ["Si", 0.0042, 0.504, 0.0001], ["Si", 0.1694, 0.8375, 0.0013], ["Si", 0.0038, 0.0016, 0.0004], ["Si", 0.1669, 0.3398, 0.998], ["Si", 0.3413, 0.6705, 0.9998], ["Si", 0.3372, 0.1686, 0.0003], ["Si", 0.5049, 0.5065, 0.0023], ["Si", 0.6698, 0.8348, 0.0024], ["Si", 0.5025, 0.0105, 1.0], ["Si", 0.6753, 0.3458, 0.0006], ["Si", 0.847, 0.6761, 0.9986], ["Si", 0.8394, 0.1715, 0.9999], ["C", 0.1738, 0.6701, 0.0132], ["C", 0.3374, 0.0048, 0.015], ["C", 0.171, 0.1724, 0.0123], ["C", 0.3359, 0.5032, 0.0141], ["C", 0.5038, 0.8409, 0.0132], ["C", 0.5031, 0.3375, 0.0136], ["C", 0.6737, 0.6706, 0.0145], ["C", 0.8357, 0.0027, 0.0139], ["C", 0.6717, 0.1737, 0.0129], ["C", 0.8398, 0.5075, 0.0144], ["C", 0.0052, 0.8391, 0.0157], ["C", 0.0022, 0.3362, 0.0146], ["Si", 0.1679, 0.6668, 0.0562], ["Si", 0.3338, 0.0008, 0.057], ["Si", 0.1675, 0.1677, 0.0559], ["Si", 0.3328, 0.5002, 0.0566], ["Si", 0.5, 0.8347, 0.0566], ["Si", 0.5003, 0.3339, 0.0566], ["Si", 0.6686, 0.6675, 0.0569], ["Si", 0.8338, 0.0003, 0.0567], ["Si", 0.6678, 0.1682, 0.0563], ["Si", 0.8346, 0.5015, 0.0565], ["Si", 0.0005, 0.8341, 0.057], ["Si", 0.0003, 0.3337, 0.0565], ["C", 0.1667, 0.5, 0.0705], ["C", 0.3333, 0.8333, 0.0705], ["C", 0.1667, 1.0, 0.0705], ["C", 0.3333, 0.3333, 0.0705], ["C", 0.5, 0.6667, 0.0705], ["C", 0.5, 0.1667, 0.0705], ["C", 0.6667, 0.5, 0.0705], ["C", 0.8333, 0.8333, 0.0705], ["C", 0.6667, 1.0, 0.0705], ["C", 0.8333, 0.3333, 0.0705], ["C", 0.0, 0.6667, 0.0705], ["C", 0.0, 0.1667, 0.0705], ["Si", 0.1667, 0.5, 0.113], ["Si", 0.3333, 0.8333, 0.113], ["Si", 0.1667, 1.0, 0.113], ["Si", 0.3333, 0.3333, 0.113], ["Si", 0.5, 0.6667, 0.113], ["Si", 0.5, 0.1667, 0.113], ["Si", 0.6667, 0.5, 0.113], ["Si", 0.8333, 0.8333, 0.113], ["Si", 0.6667, 1.0, 0.113], ["Si", 0.8333, 0.3333, 0.113], ["Si", 0.0, 0.6667, 0.113], ["Si", 0.0, 0.1667, 0.113], ["C", 0.1667, 0.6667, 0.1271], ["C", 0.3333, 0.0, 0.1271], ["C", 0.1667, 0.1667, 0.1271], ["C", 0.3333, 0.5, 0.1271], ["C", 0.5, 0.8333, 0.1271], ["C", 0.5, 0.3333, 0.1271], ["C", 0.6667, 0.6667, 0.1271], ["C", 0.8333, 0.0, 0.1271], ["C", 0.6667, 0.1667, 0.1271], ["C", 0.8333, 0.5, 0.1271], ["C", 0.0, 0.8333, 0.1271], ["C", 0.0, 0.3333, 0.1271], ["Si", 0.1667, 0.6667, 0.1694], ["Si", 0.3333, 0.0, 0.1694], ["Si", 0.1667, 0.1667, 0.1694], ["Si", 0.3333, 0.5, 0.1694], ["Si", 0.5, 0.8333, 0.1694], ["Si", 0.5, 0.3333, 0.1694], ["Si", 0.6667, 0.6667, 0.1694], ["Si", 0.8333, 0.0, 0.1694], ["Si", 0.6667, 0.1667, 0.1694], ["Si", 0.8333, 0.5, 0.1694], ["Si", 0.0, 0.8333, 0.1694], ["Si", 0.0, 0.3333, 0.1694], ["C", 1.0, 0.5, 0.1834], ["C", 0.1667, 0.8333, 0.1834], ["C", 0.0, 0.0, 0.1834], ["C", 0.1667, 0.3333, 0.1834], ["C", 0.3333, 0.6667, 0.1834], ["C", 0.3333, 0.1667, 0.1834], ["C", 0.5, 0.5, 0.1834], ["C", 0.6667, 0.8333, 0.1834], ["C", 0.5, 1.0, 0.1834], ["C", 0.6667, 0.3333, 0.1834], ["C", 0.8333, 0.6667, 0.1834], ["C", 0.8333, 0.1667, 0.1834], ["Si", 1.0, 0.5, 0.2259], ["Si", 0.1667, 0.8333, 0.2259], ["Si", 0.0, 0.0, 0.2259], ["Si", 0.1667, 0.3333, 0.2259], ["Si", 0.3333, 0.6667, 0.2259], ["Si", 0.3333, 0.1667, 0.2259], ["Si", 0.5, 0.5, 0.2259], ["Si", 0.6667, 0.8333, 0.2259], ["Si", 0.5, 1.0, 0.2259], ["Si", 0.6667, 0.3333, 0.2259], ["Si", 0.8333, 0.6667, 0.2259], ["Si", 0.8333, 0.1667, 0.2259], ["C", 0.1667, 0.6667, 0.2401], ["C", 0.3333, 0.0, 0.2401], ["C", 0.1667, 0.1667, 0.2401], ["C", 0.3333, 0.5, 0.2401], ["C", 0.5, 0.8333, 0.2401], ["C", 0.5, 0.3333, 0.2401], ["C", 0.6667, 0.6667, 0.2401], ["C", 0.8333, 0.0, 0.2401], ["C", 0.6667, 0.1667, 0.2401], ["C", 0.8333, 0.5, 0.2401], ["C", 0.0, 0.8333, 0.2401], ["C", 0.0, 0.3333, 0.2401], ["H", 0.1667, 0.6667, 0.2641], ["H", 0.3333, 0.0, 0.2641], ["H", 0.1667, 0.1667, 0.2641], ["H", 0.3333, 0.5, 0.2641], ["H", 0.5, 0.8333, 0.2641], ["H", 0.5, 0.3333, 0.2641], ["H", 0.6667, 0.6667, 0.2641], ["H", 0.8333, 0.0, 0.2641], ["H", 0.6667, 0.1667, 0.2641], ["H", 0.8333, 0.5, 0.2641], ["H", 0.0, 0.8333, 0.2641], ["H", 0.0, 0.3333, 0.2641], ["Hf", 0.2553, 0.8468, 0.8755], ["O", 0.8623, 0.7015, 0.6517], ["O", 0.4329, 0.0703, 0.867], ["O", 0.9558, 0.995, 0.6491], ["O", 0.843, 0.8297, 0.9166], ["Hf", 0.4972, 0.1811, 0.682], ["O", 0.6406, 0.8035, 0.8671], ["O", 0.1698, 0.8467, 0.9658], ["O", 0.0014, 0.1788, 0.9136], ["P", 0.4213, 0.2203, 0.7411], ["O", 0.5344, 0.2232, 0.9221], ["O", 0.6617, 0.2626, 0.8428], ["O", 0.9129, 0.7813, 0.7465], ["O", 0.6636, 0.5289, 0.8549], ["P", 0.4096, 0.3655, 0.7945], ["O", 0.6836, 0.9832, 0.9083], ["O", 0.3215, 0.215, 0.8121], ["O", 0.2221, 0.2668, 0.8748], ["O", 0.0248, 0.3796, 0.6955], ["O", 0.8318, 0.4267, 0.7876], ["O", 0.5689, 0.4329, 0.8007], ["O", 0.5657, 0.9642, 0.7211], ["N", 0.6677, 0.3411, 0.6574], ["P", 0.4193, 0.5574, 0.6777], ["O", 0.2062, 0.6473, 0.8594], ["O", 0.8474, 0.1644, 0.9629], ["O", 0.1554, 0.354, 0.9622], ["O", 0.1363, 0.8199, 0.6521], ["P", 0.0066, 0.7638, 0.7698], ["Hf", 0.7217, 0.6822, 0.8828], ["P", 0.9337, 0.4607, 0.7607], ["P", 0.6867, 0.3687, 0.9292], ["O", 0.4985, 0.0349, 0.9623], ["P", 0.5506, 0.1022, 0.8445], ["O", 0.9783, 0.0945, 0.8614], ["P", 0.903, 0.0736, 0.6706], ["O", 0.5137, 0.5338, 0.965], ["O", 0.8015, 0.8748, 0.8091], ["Hf", 0.7542, 0.4602, 0.8264], ["N", 0.3024, 0.1157, 0.7174], ["Hf", 0.0361, 0.841, 0.933], ["O", 0.4955, 0.9984, 0.6554], ["Hf", 0.0907, 0.9995, 0.7315], ["O", 0.1088, 0.0286, 0.9037], ["O", 0.0561, 0.174, 0.6866], ["Hf", 0.1304, 0.2377, 0.8282], ["O", 0.3661, 0.6595, 0.654], ["Hf", 0.8406, 0.9974, 0.9346], ["N", 0.532, 0.6732, 0.6985], ["P", 0.967, 0.2189, 0.7635], ["P", 0.9209, 0.8653, 0.8226], ["O", 0.7153, 0.1998, 0.7003], ["N", 0.7883, 0.0015, 0.6967], ["O", 0.9365, 0.733, 0.8029], ["O", 0.536, 0.6601, 0.917], ["Hf", 0.8572, 0.4186, 0.6865], ["P", 0.1356, 0.3471, 0.6826], ["O", 0.6755, 0.3697, 0.9643], ["P", 0.5963, 0.9069, 0.8798], ["O", 0.5535, 0.3111, 0.7205], ["O", 0.644, 0.0321, 0.8561], ["Hf", 0.0026, 0.3628, 0.9341], ["P", 0.9987, 0.7634, 0.6731], ["O", 0.214, 0.8723, 0.8347], ["O", 0.3494, 0.1687, 0.6526], ["O", 0.0033, 0.5, 0.9641], ["O", 0.9793, 0.1861, 0.7968], ["O", 0.3155, 0.9817, 0.9202], ["N", 0.1566, 0.9115, 0.7669], ["O", 0.9799, 0.4882, 0.6492], ["O", 0.6749, 0.8563, 0.6477], ["N", 0.8034, 0.1301, 0.7513], ["O", 0.0635, 0.4548, 0.8949], ["N", 0.0315, 0.3897, 0.7608], ["O", 0.8594, 0.1648, 0.65], ["O", 0.9915, 0.9933, 0.9639], ["O", 0.0393, 0.6363, 0.7647], ["O", 0.075, 0.0023, 0.8189], ["O", 0.3837, 0.3327, 0.7592], ["O", 0.3174, 0.428, 0.8052], ["P", 0.7275, 0.0858, 0.7208], ["O", 0.0563, 0.157, 0.7472], ["O", 0.874, 0.6931, 0.9632], ["P", 0.0852, 0.1406, 0.8876], ["O", 0.4789, 0.4969, 0.652], ["O", 0.9765, 0.6427, 0.6935], ["O", 0.3832, 0.6741, 0.962], ["O", 0.3515, 0.1596, 0.9627], ["Hf", 0.2899, 0.0133, 0.8025], ["P", 0.419, 0.0921, 0.9411], ["O", 0.6532, 0.814, 0.9637], ["O", 0.4913, 0.0388, 0.814], ["O", 0.8507, 0.444, 0.732], ["P", 0.0706, 0.5008, 0.8612], ["O", 0.4455, 0.1424, 0.7669], ["O", 0.8977, 0.7991, 0.8545], ["O", 0.4384, 0.8374, 0.8872], ["O", 0.0203, 0.8911, 0.6916], ["N", 0.2899, 0.4307, 0.6956], ["O", 0.0762, 0.7477, 0.901], ["Hf", 0.5596, 0.8549, 0.6824], ["O", 0.0832, 0.3899, 0.842], ["P", 0.5163, 0.6657, 0.9493], ["O", 0.9338, 0.506, 0.8522], ["O", 0.6922, 0.4969, 0.9149], ["O", 0.1487, 0.3569, 0.6478], ["O", 0.8003, 0.3307, 0.921]]}, "structure_after_r2scan": {"lattice_angstrom": [[9.228, 5.328, 0.0], [-9.228, 5.328, 0.0], [0.0, 0.0, 44.581]], "sites_fractional": [["Si", 0.9961, 0.4967, 0.6136], ["Si", 0.1607, 0.83, 0.6148], ["Si", 0.9918, 0.9989, 0.6125], ["Si", 0.1642, 0.3357, 0.6128], ["Si", 0.3357, 0.6698, 0.6162], ["Si", 0.3356, 0.1652, 0.6167], ["Si", 0.4957, 0.4966, 0.6149], ["Si", 0.6637, 0.8326, 0.6118], ["Si", 0.4996, 0.9981, 0.6164], ["Si", 0.6682, 0.3358, 0.6188], ["Si", 0.8345, 0.6683, 0.614], ["Si", 0.8348, 0.1657, 0.6126], ["C", 0.1662, 0.6661, 0.6016], ["C", 0.3309, 0.9968, 0.6021], ["C", 0.166, 0.166, 0.6023], ["C", 0.3329, 0.5015, 0.6008], ["C", 0.4975, 0.8341, 0.5998], ["C", 0.4999, 0.3327, 0.6019], ["C", 0.6645, 0.6633, 0.6012], ["C", 0.83, 0.9995, 0.5981], ["C", 0.6664, 0.1674, 0.6023], ["C", 0.8307, 0.5006, 0.6008], ["C", 0.9985, 0.8353, 0.6], ["C", 0.9984, 0.3321, 0.5989], ["Si", 0.1672, 0.6669, 0.5588], ["Si", 0.333, 0.9991, 0.559], ["Si", 0.1671, 0.1665, 0.5587], ["Si", 0.3336, 0.5008, 0.5584], ["Si", 0.499, 0.8339, 0.5581], ["Si", 0.5006, 0.3333, 0.5592], ["Si", 0.666, 0.6649, 0.5583], ["Si", 0.8325, 0.0002, 0.5569], ["Si", 0.6664, 0.1669, 0.5591], ["Si", 0.8318, 0.4994, 0.5586], ["Si", 0.9999, 0.8335, 0.5579], ["Si", 0.9995, 0.3331, 0.5574], ["C", 0.1667, 0.5, 0.5442], ["C", 0.3333, 0.8333, 0.5442], ["C", 0.1667, 1.0, 0.5442], ["C", 0.3333, 0.3333, 0.5442], ["C", 0.5, 0.6667, 0.5442], ["C", 0.5, 0.1667, 0.5442], ["C", 0.6667, 0.5, 0.5442], ["C", 0.8333, 0.8333, 0.5442], ["C", 0.6667, 1.0, 0.5442], ["C", 0.8333, 0.3333, 0.5442], ["C", 0.0, 0.6667, 0.5442], ["C", 0.0, 0.1667, 0.5442], ["Si", 0.1667, 0.5, 0.5017], ["Si", 0.3333, 0.8333, 0.5017], ["Si", 0.1667, 1.0, 0.5017], ["Si", 0.3333, 0.3333, 0.5017], ["Si", 0.5, 0.6667, 0.5017], ["Si", 0.5, 0.1667, 0.5017], ["Si", 0.6667, 0.5, 0.5017], ["Si", 0.8333, 0.8333, 0.5017], ["Si", 0.6667, 1.0, 0.5017], ["Si", 0.8333, 0.3333, 0.5017], ["Si", 0.0, 0.6667, 0.5017], ["Si", 0.0, 0.1667, 0.5017], ["C", 0.1667, 0.6667, 0.4876], ["C", 0.3333, 0.0, 0.4876], ["C", 0.1667, 0.1667, 0.4876], ["C", 0.3333, 0.5, 0.4876], ["C", 0.5, 0.8333, 0.4876], ["C", 0.5, 0.3333, 0.4876], ["C", 0.6667, 0.6667, 0.4876], ["C", 0.8333, 0.0, 0.4876], ["C", 0.6667, 0.1667, 0.4876], ["C", 0.8333, 0.5, 0.4876], ["C", 0.0, 0.8333, 0.4876], ["C", 0.0, 0.3333, 0.4876], ["Si", 0.1667, 0.6667, 0.4453], ["Si", 0.3333, 0.0, 0.4453], ["Si", 0.1667, 0.1667, 0.4453], ["Si", 0.3333, 0.5, 0.4453], ["Si", 0.5, 0.8333, 0.4453], ["Si", 0.5, 0.3333, 0.4453], ["Si", 0.6667, 0.6667, 0.4453], ["Si", 0.8333, 0.0, 0.4453], ["Si", 0.6667, 0.1667, 0.4453], ["Si", 0.8333, 0.5, 0.4453], ["Si", 0.0, 0.8333, 0.4453], ["Si", 0.0, 0.3333, 0.4453], ["C", 1.0, 0.5, 0.4313], ["C", 0.1667, 0.8333, 0.4313], ["C", 0.0, 0.0, 0.4313], ["C", 0.1667, 0.3333, 0.4313], ["C", 0.3333, 0.6667, 0.4313], ["C", 0.3333, 0.1667, 0.4313], ["C", 0.5, 0.5, 0.4313], ["C", 0.6667, 0.8333, 0.4313], ["C", 0.5, 1.0, 0.4313], ["C", 0.6667, 0.3333, 0.4313], ["C", 0.8333, 0.6667, 0.4313], ["C", 0.8333, 0.1667, 0.4313], ["Si", 1.0, 0.5, 0.3888], ["Si", 0.1667, 0.8333, 0.3888], ["Si", 0.0, 0.0, 0.3888], ["Si", 0.1667, 0.3333, 0.3888], ["Si", 0.3333, 0.6667, 0.3888], ["Si", 0.3333, 0.1667, 0.3888], ["Si", 0.5, 0.5, 0.3888], ["Si", 0.6667, 0.8333, 0.3888], ["Si", 0.5, 1.0, 0.3888], ["Si", 0.6667, 0.3333, 0.3888], ["Si", 0.8333, 0.6667, 0.3888], ["Si", 0.8333, 0.1667, 0.3888], ["C", 0.1667, 0.6667, 0.3746], ["C", 0.3333, 0.0, 0.3746], ["C", 0.1667, 0.1667, 0.3746], ["C", 0.3333, 0.5, 0.3746], ["C", 0.5, 0.8333, 0.3746], ["C", 0.5, 0.3333, 0.3746], ["C", 0.6667, 0.6667, 0.3746], ["C", 0.8333, 0.0, 0.3746], ["C", 0.6667, 0.1667, 0.3746], ["C", 0.8333, 0.5, 0.3746], ["C", 0.0, 0.8333, 0.3746], ["C", 0.0, 0.3333, 0.3746], ["H", 0.1667, 0.6667, 0.3506], ["H", 0.3333, 0.0, 0.3506], ["H", 0.1667, 0.1667, 0.3506], ["H", 0.3333, 0.5, 0.3506], ["H", 0.5, 0.8333, 0.3506], ["H", 0.5, 0.3333, 0.3506], ["H", 0.6667, 0.6667, 0.3506], ["H", 0.8333, 0.0, 0.3506], ["H", 0.6667, 0.1667, 0.3506], ["H", 0.8333, 0.5, 0.3506], ["H", 0.0, 0.8333, 0.3506], ["H", 0.0, 0.3333, 0.3506], ["Si", 0.0005, 0.4986, 0.9995], ["Si", 0.1659, 0.8329, 0.0011], ["Si", 0.0, 0.9961, 0.9999], ["Si", 0.1643, 0.3347, 0.9979], ["Si", 0.3374, 0.6656, 0.9999], ["Si", 0.3339, 0.1631, 0.9999], ["Si", 0.5017, 0.5012, 0.0025], ["Si", 0.666, 0.8295, 0.0023], ["Si", 0.4993, 0.0052, 0.0], ["Si", 0.6718, 0.3399, 0.0006], ["Si", 0.8424, 0.6702, 0.9989], ["Si", 0.8359, 0.1658, 0.9995], ["C", 0.1702, 0.6655, 0.0131], ["C", 0.3344, 0.0002, 0.015], ["C", 0.1681, 0.1675, 0.0121], ["C", 0.3331, 0.4989, 0.0143], ["C", 0.5008, 0.8367, 0.0133], ["C", 0.5001, 0.3326, 0.0135], ["C", 0.6704, 0.6663, 0.0148], ["C", 0.8325, 0.9978, 0.0138], ["C", 0.6689, 0.169, 0.0129], ["C", 0.8366, 0.5022, 0.0144], ["C", 0.002, 0.8346, 0.0156], ["C", 0.9994, 0.3316, 0.0143], ["Si", 0.1673, 0.6659, 0.056], ["Si", 0.3333, 0.0001, 0.0568], ["Si", 0.167, 0.1667, 0.0556], ["Si", 0.3321, 0.4993, 0.0565], ["Si", 0.4995, 0.8341, 0.0564], ["Si", 0.4997, 0.333, 0.0565], ["Si", 0.6683, 0.6668, 0.0568], ["Si", 0.8332, 0.9994, 0.0565], ["Si", 0.6675, 0.1674, 0.0561], ["Si", 0.8342, 0.5006, 0.0564], ["Si", 1.0, 0.8334, 0.0568], ["Si", 0.9997, 0.3329, 0.0562], ["C", 0.1667, 0.5, 0.0705], ["C", 0.3333, 0.8333, 0.0705], ["C", 0.1667, 1.0, 0.0705], ["C", 0.3333, 0.3333, 0.0705], ["C", 0.5, 0.6667, 0.0705], ["C", 0.5, 0.1667, 0.0705], ["C", 0.6667, 0.5, 0.0705], ["C", 0.8333, 0.8333, 0.0705], ["C", 0.6667, 1.0, 0.0705], ["C", 0.8333, 0.3333, 0.0705], ["C", 0.0, 0.6667, 0.0705], ["C", 0.0, 0.1667, 0.0705], ["Si", 0.1667, 0.5, 0.113], ["Si", 0.3333, 0.8333, 0.113], ["Si", 0.1667, 1.0, 0.113], ["Si", 0.3333, 0.3333, 0.113], ["Si", 0.5, 0.6667, 0.113], ["Si", 0.5, 0.1667, 0.113], ["Si", 0.6667, 0.5, 0.113], ["Si", 0.8333, 0.8333, 0.113], ["Si", 0.6667, 1.0, 0.113], ["Si", 0.8333, 0.3333, 0.113], ["Si", 0.0, 0.6667, 0.113], ["Si", 0.0, 0.1667, 0.113], ["C", 0.1667, 0.6667, 0.1271], ["C", 0.3333, 0.0, 0.1271], ["C", 0.1667, 0.1667, 0.1271], ["C", 0.3333, 0.5, 0.1271], ["C", 0.5, 0.8333, 0.1271], ["C", 0.5, 0.3333, 0.1271], ["C", 0.6667, 0.6667, 0.1271], ["C", 0.8333, 0.0, 0.1271], ["C", 0.6667, 0.1667, 0.1271], ["C", 0.8333, 0.5, 0.1271], ["C", 0.0, 0.8333, 0.1271], ["C", 0.0, 0.3333, 0.1271], ["Si", 0.1667, 0.6667, 0.1694], ["Si", 0.3333, 0.0, 0.1694], ["Si", 0.1667, 0.1667, 0.1694], ["Si", 0.3333, 0.5, 0.1694], ["Si", 0.5, 0.8333, 0.1694], ["Si", 0.5, 0.3333, 0.1694], ["Si", 0.6667, 0.6667, 0.1694], ["Si", 0.8333, 0.0, 0.1694], ["Si", 0.6667, 0.1667, 0.1694], ["Si", 0.8333, 0.5, 0.1694], ["Si", 0.0, 0.8333, 0.1694], ["Si", 0.0, 0.3333, 0.1694], ["C", 1.0, 0.5, 0.1834], ["C", 0.1667, 0.8333, 0.1834], ["C", 0.0, 0.0, 0.1834], ["C", 0.1667, 0.3333, 0.1834], ["C", 0.3333, 0.6667, 0.1834], ["C", 0.3333, 0.1667, 0.1834], ["C", 0.5, 0.5, 0.1834], ["C", 0.6667, 0.8333, 0.1834], ["C", 0.5, 1.0, 0.1834], ["C", 0.6667, 0.3333, 0.1834], ["C", 0.8333, 0.6667, 0.1834], ["C", 0.8333, 0.1667, 0.1834], ["Si", 1.0, 0.5, 0.2259], ["Si", 0.1667, 0.8333, 0.2259], ["Si", 0.0, 0.0, 0.2259], ["Si", 0.1667, 0.3333, 0.2259], ["Si", 0.3333, 0.6667, 0.2259], ["Si", 0.3333, 0.1667, 0.2259], ["Si", 0.5, 0.5, 0.2259], ["Si", 0.6667, 0.8333, 0.2259], ["Si", 0.5, 1.0, 0.2259], ["Si", 0.6667, 0.3333, 0.2259], ["Si", 0.8333, 0.6667, 0.2259], ["Si", 0.8333, 0.1667, 0.2259], ["C", 0.1667, 0.6667, 0.2401], ["C", 0.3333, 0.0, 0.2401], ["C", 0.1667, 0.1667, 0.2401], ["C", 0.3333, 0.5, 0.2401], ["C", 0.5, 0.8333, 0.2401], ["C", 0.5, 0.3333, 0.2401], ["C", 0.6667, 0.6667, 0.2401], ["C", 0.8333, 0.0, 0.2401], ["C", 0.6667, 0.1667, 0.2401], ["C", 0.8333, 0.5, 0.2401], ["C", 0.0, 0.8333, 0.2401], ["C", 0.0, 0.3333, 0.2401], ["H", 0.1667, 0.6667, 0.2641], ["H", 0.3333, 0.0, 0.2641], ["H", 0.1667, 0.1667, 0.2641], ["H", 0.3333, 0.5, 0.2641], ["H", 0.5, 0.8333, 0.2641], ["H", 0.5, 0.3333, 0.2641], ["H", 0.6667, 0.6667, 0.2641], ["H", 0.8333, 0.0, 0.2641], ["H", 0.6667, 0.1667, 0.2641], ["H", 0.8333, 0.5, 0.2641], ["H", 0.0, 0.8333, 0.2641], ["H", 0.0, 0.3333, 0.2641], ["Hf", 0.24, 0.8196, 0.8756], ["O", 0.8564, 0.6897, 0.6512], ["O", 0.4181, 0.0416, 0.866], ["O", 0.9521, 0.9876, 0.6492], ["O", 0.8329, 0.8149, 0.9162], ["Hf", 0.5034, 0.1667, 0.681], ["O", 0.6266, 0.7763, 0.8668], ["O", 0.1641, 0.8398, 0.9657], ["O", 0.9922, 0.1614, 0.9137], ["P", 0.396, 0.1839, 0.7414], ["O", 0.5271, 0.2115, 0.9219], ["O", 0.6397, 0.2284, 0.8391], ["O", 0.8919, 0.7405, 0.7469], ["O", 0.6482, 0.502, 0.8554], ["P", 0.3857, 0.3322, 0.7946], ["O", 0.6709, 0.9606, 0.9074], ["O", 0.2973, 0.1811, 0.8118], ["O", 0.2079, 0.2442, 0.8738], ["O", 0.0474, 0.3904, 0.6961], ["O", 0.8032, 0.3929, 0.7863], ["O", 0.5442, 0.4025, 0.8015], ["O", 0.5455, 0.9509, 0.7159], ["N", 0.6696, 0.3325, 0.6574], ["P", 0.4337, 0.5171, 0.6839], ["O", 0.1855, 0.6211, 0.8578], ["O", 0.8417, 0.1538, 0.9626], ["O", 0.1527, 0.3461, 0.9621], ["O", 0.1302, 0.8163, 0.6521], ["P", 0.9868, 0.7282, 0.7706], ["Hf", 0.7099, 0.6576, 0.8829], ["P", 0.9125, 0.4298, 0.7609], ["P", 0.68, 0.3538, 0.9293], ["O", 0.4935, 0.0256, 0.9624], ["P", 0.5324, 0.0681, 0.8429], ["O", 0.962, 0.0662, 0.8624], ["P", 0.8944, 0.0614, 0.6707], ["O", 0.508, 0.5253, 0.9654], ["O", 0.7735, 0.8337, 0.8092], ["Hf", 0.7333, 0.431, 0.8259], ["N", 0.2711, 0.083, 0.719], ["Hf", 0.0264, 0.8263, 0.9332], ["O", 0.5013, 0.9951, 0.6538], ["Hf", 0.0666, 0.9658, 0.7332], ["O", 0.1013, 0.0119, 0.9043], ["O", 0.0427, 0.1626, 0.688], ["Hf", 0.105, 0.2049, 0.8275], ["O", 0.3593, 0.6834, 0.6525], ["Hf", 0.8284, 0.9801, 0.9343], ["N", 0.5339, 0.6548, 0.7005], ["P", 0.9366, 0.1814, 0.7642], ["P", 0.8977, 0.832, 0.8223], ["O", 0.7193, 0.1888, 0.6993], ["N", 0.7743, 0.981, 0.6951], ["O", 0.9139, 0.6977, 0.8034], ["O", 0.525, 0.6459, 0.9173], ["Hf", 0.863, 0.4082, 0.6862], ["P", 0.1392, 0.3335, 0.6836], ["O", 0.6694, 0.3573, 0.9642], ["P", 0.5826, 0.8801, 0.8793], ["O", 0.5301, 0.2746, 0.721], ["O", 0.6293, 0.0032, 0.8551], ["Hf", 0.9956, 0.3476, 0.9343], ["P", 0.9915, 0.752, 0.6728], ["O", 0.1875, 0.8471, 0.8362], ["O", 0.3544, 0.1622, 0.6528], ["O", 0.9975, 0.4896, 0.9635], ["O", 0.9456, 0.1506, 0.7978], ["O", 0.3116, 0.968, 0.9201], ["N", 0.1356, 0.8761, 0.7679], ["O", 0.9803, 0.4781, 0.6487], ["O", 0.6667, 0.8391, 0.6474], ["N", 0.775, 0.0932, 0.7507], ["O", 0.0512, 0.4331, 0.8945], ["N", 0.0043, 0.3524, 0.7608], ["O", 0.8599, 0.1602, 0.6501], ["O", 0.9828, 0.9818, 0.9636], ["O", 0.0226, 0.6021, 0.7666], ["O", 0.0482, 0.9712, 0.8176], ["O", 0.3644, 0.3012, 0.7594], ["O", 0.2902, 0.3925, 0.8045], ["P", 0.7116, 0.062, 0.7188], ["O", 0.0292, 0.1211, 0.7488], ["O", 0.8647, 0.6823, 0.9635], ["P", 0.0736, 0.1204, 0.8877], ["O", 0.4785, 0.4851, 0.6527], ["O", 0.9761, 0.6316, 0.6925], ["O", 0.3767, 0.6661, 0.9621], ["O", 0.3457, 0.1496, 0.9623], ["Hf", 0.2697, 0.9805, 0.8029], ["P", 0.4121, 0.0799, 0.941], ["O", 0.6462, 0.8049, 0.9636], ["O", 0.4667, 0.993, 0.8136], ["O", 0.8415, 0.4266, 0.731], ["P", 0.0518, 0.473, 0.8606], ["O", 0.4229, 0.1085, 0.7674], ["O", 0.8819, 0.7718, 0.8546], ["O", 0.424, 0.8096, 0.8864], ["O", 0.0012, 0.8726, 0.692], ["N", 0.2934, 0.3895, 0.6974], ["O", 0.0641, 0.7272, 0.902], ["Hf", 0.5353, 0.8239, 0.6796], ["O", 0.063, 0.3604, 0.8417], ["P", 0.5085, 0.6554, 0.9496], ["O", 0.9123, 0.4738, 0.8518], ["O", 0.6881, 0.4838, 0.9152], ["O", 0.1567, 0.3494, 0.6492], ["O", 0.7922, 0.3145, 0.9209]]}, "definitions": "The barrier for holes is the channel's valence edge less the insulator's, and that for electrons is the insulator's conduction edge less the channel's. By our own rule, the glass's valence edge passes over one filled level for every 20 anions, which in oxides usually puts it 0.2 to 0.7 eV under the highest, and with nitrogen can put it further. Its conduction edge passes over up to as many empty levels that are spread over fewer than ten atoms.", "run_times": ["r²SCAN and HSE06 on the channel's crystal (8 atoms): 8 s on 16 vCPUs (Intel Xeon).", "melt, quench and vibrations of the glass with PET-MAD, 6 runs (112 atoms): 1,265 to 1,587 s each on 4 vCPUs (AMD EPYC, Intel Xeon).", "r²SCAN relaxation of the glass in the DFT code, 5 runs (112 atoms): 428 to 1,208 s each on 16 vCPUs (Intel Xeon).", "levels of the glass in the DFT code, once with HSE06 and twice with dielectric-dependent PBE0, 5 runs (112 atoms): 635 to 1,369 s each on 16 vCPUs (Intel Xeon).", "r²SCAN relaxation of the glass in the DFT code, with no result: 1,023 s on 16 vCPUs (Intel Xeon).", "melt and quench of the insulator on the channel with PET-MAD, 10 runs (275 atoms): 867 to 1,496 s each on 16 vCPUs (AMD EPYC, Intel Xeon).", "r²SCAN relaxation of the stack in the DFT code, 10 runs (371 atoms): 258 to 709 s each on 16 vCPUs (Intel Xeon)."]}